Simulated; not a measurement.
{"formula": "BaSr5Ag", "space_group": "P2_1/m", "property": "electric field gradients and quadrupole couplings", "method": {"name": "r²SCAN", "program": "dft", "known_error": "In our tests on 74 crystals, none a known magnet or with a U, 83 quadrupole couplings lay typically 10% from the measured ones, but small ones can be far off, and in four salts with nearly degenerate d orbitals Fe's Mössbauer splittings were mostly 1.6 to 3 times too large."}, "notes": ["The gradients are for atoms at rest. Vzz is the tensor's principal value of largest size. A coupling is the size of eQVzz/h, for the isotope's tabulated quadrupole moment Q (Stone, IAEA, INDC(NDS)-0833, 2021). A site's number counts its element's sites in the structure's order.", "The gradients are those of the magnetic state, whose order, uneven filling of the orbitals or slight distortion can give a site a gradient or an asymmetry that the structure's symmetry forbids. Where it makes a site's atoms differ, the largest is given. An NQR line leaves out the hyperfine field of that order, which would split it.", "The remaining notes are on the crystal's structure and ground state.", "r²SCAN can give a metal moments that are too large, or that the real one lacks, and can choose the wrong order."], "caution": "Some of these results are doubtful; see the notes after them.", "structure": {"cell": {"a": 10.315, "b": 4.252, "c": 16.365, "beta": 94.92}, "sites": [["Ba", "2e", 0.0555, 0.25, 0.1169], ["Sr", "2e", 0.1256, 0.25, 0.3921], ["Sr", "2e", 0.2142, 0.25, 0.7478], ["Sr", "2e", 0.4225, 0.25, 0.2171], ["Sr", "2e", 0.6159, 0.25, 0.4338], ["Sr", "2e", 0.6728, 0.25, 0.023], ["Ag", "2e", 0.6227, 0.25, 0.6333]], "relaxed_in": "r²SCAN", "starting_structure": "a calculated one from the Alexandria database"}, "values": {"sites": {"Ba": {"Vzz_1e21_V_per_m2": -3.69, "asymmetry": 0.19, "Vzz_axis": "at 85° to its shortest bond (to Sr)", "isotope": "137Ba", "quadrupole_coupling_size_MHz": 21.1, "highest_NQR_line_MHz": 10.6}, "Sr1": {"Vzz_1e21_V_per_m2": -2.33, "asymmetry": 0.55, "isotope": "87Sr", "quadrupole_coupling_size_MHz": 17.2, "highest_NQR_line_MHz": 2.79}, "Sr2": {"Vzz_1e21_V_per_m2": -2.28, "asymmetry": 0.18, "isotope": "87Sr", "quadrupole_coupling_size_MHz": 16.8, "highest_NQR_line_MHz": 2.79}, "Sr3": {"Vzz_1e21_V_per_m2": 3.52, "asymmetry": 0.28, "isotope": "87Sr", "quadrupole_coupling_size_MHz": 25.9, "highest_NQR_line_MHz": 4.29}, "Sr4": {"Vzz_1e21_V_per_m2": -1.57, "asymmetry": 0.85, "isotope": "87Sr", "quadrupole_coupling_size_MHz": 11.6, "highest_NQR_line_MHz": 1.81}, "Sr5": {"Vzz_1e21_V_per_m2": 1.62, "asymmetry": 0.75, "isotope": "87Sr", "quadrupole_coupling_size_MHz": 11.9, "highest_NQR_line_MHz": 1.9}, "Ag": {"Vzz_1e21_V_per_m2": -2.58, "asymmetry": 0.14}}}, "ground_state": {"method": "r²SCAN", "program": "dft", "energy_above_hull_meV_per_atom": 56, "magnetic_order": "antiferromagnetic"}, "notes_on_the_results": {"notes": ["At Sr1, Sr2, Sr3, Sr4, Sr5 and Ag, a coarser mesh of k-points may change the gradient by up to a quarter, or by 0.04 × 10²¹ V/m² where it is small.", "Where the asymmetry is near 1, Vzz's sign and axis say little."]}, "run_times": {"this_property": ["r²SCAN single point with electric field gradients, with its SCF unconverged, 2 runs (28 atoms, 72 k-points, spin-polarised): 13 to 26 min each on 16 vCPUs (Intel Xeon).", "r²SCAN single point with electric field gradients (28 atoms, 72 k-points, spin-polarised): 18 min on 32 vCPUs (Intel Xeon).", "r²SCAN single point with electric field gradients (28 atoms, 40 k-points, spin-polarised): 38 min on 16 vCPUs (AMD EPYC).", "Together these used 30 vCPU-hours."]}}